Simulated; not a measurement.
{"formula": "ScGaF6", "space_group": "Fm-3m", "property": "Seebeck coefficient against doping and temperature", "of": {"carriers": "electrons"}, "method": {"name": "Boltzmann equation at a constant relaxation time, on r²SCAN's bands with spin–orbit coupling", "program": "The DFT code and BoltzTraP2 26.3.1", "known_error": "In our only tests with gaps over 1 eV in r²SCAN, on three oxides and TiCoSb, whose gaps reach 2.2 eV, it fell short of all 14 measured coefficients, typically by a third."}, "notes": ["BoltzTraP2 interpolated the bands from 54 k-points that symmetry leaves distinct, and misses further points near the edges by about 1 meV.", "Each mass is that of one parabolic band with as many electrons and the same conductivity or Seebeck coefficient.", "While one sign of carrier conducts, the coefficient depends on how the relaxation time changes with energy, and not on its length. The second set of values has scattering in proportion to the density of states, which in doped crystals missed measurements by more, nearly always falling short, and sometimes had the wrong sign.", "Doping only moves the Fermi level in the static crystal's bands, which is crude at 10²¹ per cm³. Phonon drag and polarons are left out, and whether the crystal can be so doped or so heated isn't calculated.", "The remaining notes are on the crystal's structure and ground state.", "The gap of a halide in r²SCAN is typically 25 to 35% too narrow, by our tests."], "caution": "Some of these results are doubtful; see the notes after them.", "values": {"net_doping_per_cm3": [1e+18, 1e+19, 1e+20, 1e+21], "seebeck_coefficient_microvolt_per_K": {"300 K": [-915, -716, -518, -319], "600 K": [-942, -744, -546, -346], "900 K": [-968, -771, -573, -374]}, "seebeck_coefficient_with_scattering_by_density_of_states_microvolt_per_K": {"300 K": [-919, -725, -528, -330], "600 K": [-1122, -932, -735, -539], "900 K": [-1185, -991, -793, -595]}, "conductivity_over_relaxation_time_1e18_per_ohm_m_s": {"300 K": [0.00077, 0.0077, 0.077, 0.75], "600 K": [0.00051, 0.0051, 0.051, 0.5], "900 K": [0.0004, 0.004, 0.04, 0.4]}, "fermi_level_above_the_conduction_band_bottom_eV": {"300 K": [-0.23, -0.17, -0.12, -0.05], "600 K": [-0.5, -0.38, -0.27, -0.14], "900 K": [-0.78, -0.6, -0.42, -0.24]}, "conductivity_mass_in_electron_masses": {"300 K": [37, 37, 37, 37], "600 K": [56, 56, 56, 56], "900 K": [70, 70, 70, 71]}, "seebeck_mass_in_electron_masses": {"300 K": [26, 26, 26, 25], "600 K": [16, 16, 16, 16], "900 K": [13, 13, 13, 13]}, "highest_power_factor_over_relaxation_time_1e10_W_per_m_K2_s": {"300 K": 7.7, "600 K": 6.0, "900 K": 5.5}, "doping_at_that_power_factor_per_cm3": {"300 K": 1e+21, "600 K": 1e+21, "900 K": 1e+21}, "seebeck_coefficient_at_that_power_factor_microvolt_per_K": {"300 K": -319, "600 K": -346, "900 K": -374}, "gap_of_these_bands_eV": 7.49}, "structure": {"cell": {"a": 7.789}, "sites": [["Sc", "4a", 0, 0, 0], ["Ga", "4b", 0.5, 0.5, 0.5], ["F", "24e", 0.2582, 0, 0]], "relaxed_in": "r²SCAN", "starting_structure": "a calculated one from the Alexandria database"}, "ground_state": {"method": "r²SCAN", "program": "dft", "energy_above_hull_meV_per_atom": 6, "magnetic_order": "none"}, "notes_on_the_results": {"notes": ["The electrons are so heavy that they may hop rather than move in bands, which the calculation assumes.", "The bands have a gap of 7.49 eV, against a gap of 7.50 eV without spin–orbit coupling.", "Within 0.3 eV of their bottom, the conduction bands have minima at Γ (one valley, shared by 2 bands), at Γ (one valley, 0.03 eV higher) and at X (3 valleys, 0.20 eV higher). Valleys with a barrier of under 15 meV between them count as one.", "At 600 K and light doping, the undoped crystal's own electrons and holes shrink the second set's values, which then hang on the gap.", "The highest power factor is sought among the dopings of 10¹⁷ to 10²¹ per cm³ that give the coefficient the carriers' own sign, and leave the Fermi level within 0.5 eV of the gap. At 300, 600 and 900 K it is still rising at one of those limits.", "The remaining notes are on the crystal's structure and ground state.", "The crystal lies 6 meV per atom above another structure of this formula, one from our own calculations in space group R-3."]}, "run_times": {"this_property": ["r²SCAN+SOC single point with band energies (8 atoms, 4×4×4 k-mesh, bands at 20 k-points): 12 s on 4 vCPUs (Intel Xeon).", "r²SCAN+SOC single point with band energies (8 atoms, 4×4×4 k-mesh, bands at 62 k-points): 7 s on 16 vCPUs (AMD EPYC).", "BoltzTraP2, band interpolation and Boltzmann transport (8 atoms, 14 bands, 54 irreducible k-points): 10 s on 4 vCPUs (AMD EPYC).", "BoltzTraP2, band interpolation and search for valleys (8 atoms, 14 bands, 54 irreducible k-points): 3 s on 4 vCPUs (AMD EPYC).", "Together these used 3.5 vCPU-minutes."]}}